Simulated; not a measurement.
{"formula": "Mg2Zn5", "space_group": "Ibam", "property": "relaxed structure and formation energy", "method": {"name": "r²SCAN", "program": "dft", "known_error": "On alloys and other crystals with few anions or none in our tests, it missed measured formation enthalpies by 0.05 eV per atom and volumes by 1.5% on average. Its competing phases and elements may have used any of our builds. Put on one zero, their energies agreed within 0.13 meV per atom in nine of ten, but about one magnetic run in fifty ended in another state."}, "notes": ["A learned potential took the relaxation's first steps, and DFT finished it. No distortion of lower symmetry was looked for, except any that an order of spins or orbitals brings, so the crystal may be unstable against one.", "The hull is built from a list of measured and predicted phases of these elements, in the same method. Most of those were relaxed by a learned potential and then loosely by DFT, which in a few left the potential's cell as it was.", "The states at the Fermi level are averaged over about 0.1 eV.", "A label such as Zn1 counts that element's sites, in the structure's order.", "The formation energy is relative to hcp Mg and hcp Zn.", "Our list of phases has no other structure of this formula, so none was compared."], "structure": {"cell": {"a": 6.616, "b": 12.203, "c": 5.604}, "sites": [["Mg", "8j", 0.1734, 0.4063, 0], ["Zn", "4a", 0, 0, 0.25], ["Zn", "8g", 0, 0.2335, 0.25], ["Zn", "8j", 0.2434, 0.6312, 0]], "relaxed_in": "r²SCAN", "before_relaxation": {"source": "a calculated one from the Alexandria database", "space_group": "Ibam", "cell": {"a": 6.808, "b": 12.452, "c": 5.583}, "sites": [["Mg", "8j", 0.17, 0.4079, 0], ["Zn", "4a", 0, 0, 0.25], ["Zn", "8g", 0, 0.2322, 0.25], ["Zn", "8j", 0.2403, 0.6315, 0]]}}, "values": {"formation_energy_eV_per_atom": -0.071, "energy_above_hull_meV_per_atom": 73, "cohesive_energy_eV_per_atom": 1.61, "band_gap_eV": 0.0, "states_at_fermi_level_per_eV_per_atom": 0.25, "unenhanced_sommerfeld_coefficient_mJ_per_K2_per_mol_of_atoms": 0.58, "density_g_per_cm3": 5.51, "volume_Å3_per_atom": 16.16, "magnetic_order": "none", "dimensions_of_bonding": 3, "is_polar": false, "nearest_neighbours_Å": {"Zn–Zn": 2.53, "Mg–Zn": 2.78}, "neighbours": {"Mg": "10 Zn at 2.78 to 3.09 Å and 1 Mg at 3.24 Å", "Zn1": "8 Zn (4 at 2.72, 2 at 2.80 and 2 at 2.85 Å) and 4 Mg at 2.82 Å [cuboctahedron]", "Zn2": "7 Zn at 2.53 to 2.85 Å and 4 Mg (2 at 2.78 and 2 at 3.09 Å)", "Zn3": "6 Zn (2 at 2.53, 2 at 2.70 and 2 at 2.72 Å) and 4 Mg (1 at 2.78, 1 at 2.80 and 2 at 2.88 Å)"}, "lowest_mixture_of_other_formulas": [{"formula": "MgZn2", "space_group": "P6_3/mmc", "share_of_atoms": 0.735, "formation_energy_eV_per_atom": -0.165, "structure_is_from": "the Materials Project"}, {"formula": "Mg2Zn11", "space_group": "Pm-3", "share_of_atoms": 0.265, "formation_energy_eV_per_atom": -0.084, "structure_is_from": "the Materials Project"}], "energy_above_that_mixture_meV_per_atom": 73}, "notes_on_the_results": {"notes": ["The relaxed crystal is itself among the listed phases, one from Alexandria.", "No lower state came from starting with parallel spins.", "Its electrons could fill whole bands, but these overlap the next by at least 1.92 eV."]}, "run_times": {"relaxation_and_ground_state": ["The learned potential PET-MAD, first guess at the structure, which DFT may not use (14 atoms): 11 s on 4 vCPUs (AMD EPYC).", "r²SCAN single point, 4 runs (14 atoms): from 12 s (147 k-points, light settings) to 21 s (147 k-points, spin-polarised, light settings) on 4 vCPUs (AMD EPYC), summing to 68 s.", "r²SCAN single point (14 atoms, 432 k-points): 10 s on 16 vCPUs (AMD EPYC).", "r²SCAN relaxation, 2 runs (14 atoms): 18 s (200 k-points, 9 steps) and 22 s (432 k-points, 6 steps) on 16 vCPUs (AMD EPYC).", "r²SCAN single point with band energies (14 atoms, 240 k-points, bands at 181 k-points): 17 s on 16 vCPUs (AMD EPYC).", "Together these used 23 vCPU-minutes."]}}